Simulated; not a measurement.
{"formula": "Eu2Au6Al3", "space_group": "R-3c", "property": "Mössbauer parameters", "of": {"nucleus": "151Eu"}, "method": {"name": "r²SCAN", "program": "dft", "known_error": "In our tests its isomer shifts missed 26 measured ones by 1.3 mm/s on average, of a range of 14."}, "notes": ["The parameters are for atoms at rest. Velocities are for the γ ray of 21.54 keV. The coupling is eQVzz, for the ground level's tabulated quadrupole moment Q of +903 mb (Stone, IAEA, INDC(NDS)-0833, 2021).", "The isomer shift is against EuF₃, from the density at the nucleus by a straight line that is fitted to the measured shifts of 26 sites. It spreads the shifts of Eu(II) about half as widely again as they are measured. For Eu(III) it has held only in oxides and a fluoride. Beside Cl and Br, r²SCAN left that ion partly divalent, and its shift 4 mm/s too low. We haven't compared this nucleus's calculated couplings with measured ones.", "Spin–orbit coupling is left out, which can move the gradients at and beside Eu and Au. In our tests it moved some heavy elements' by next to nothing, and Bi's in Bi₂Se₃ by over half.", "The gradients are those of the magnetic state, whose order, uneven filling of the orbitals or slight distortion can give a site a gradient or an asymmetry that the structure's symmetry forbids.", "In a metal, Eu that is really trivalent or of intermediate valence can come out too nearly divalent, with a shift that is several mm/s too low.", "The remaining notes are on the crystal's structure and ground state.", "r²SCAN puts Eu's filled 4f levels too high, which narrows the gap of a compound of divalent Eu or closes it, and its volume can be 5% too small.", "r²SCAN can choose the wrong magnetic order in a metal."], "caution": "The crystal's structure or ground state is in some doubt; see the notes after the results.", "values": {"sites": {"Eu": {"isomer_shift_mm_per_s": -9.3, "quadrupole_coupling_mm_per_s": 6.24, "Vzz_1e21_V_per_m2": 4.96, "asymmetry": 0, "Vzz_axis": "along c"}}}, "structure": {"cell": {"a": 8.402, "c": 21.732}, "sites": [["Eu", "12c", 0, 0, 0.0894], ["Au", "36f", 0.0185, 0.3724, 0.3486], ["Al", "18e", 0.1931, 0, 0.25]], "relaxed_in": "r²SCAN", "starting_structure": "a calculated one from the Materials Project"}, "ground_state": {"method": "r²SCAN", "program": "dft", "energy_above_hull_meV_per_atom": 0, "magnetic_order": "ferromagnetic", "kind_of_order_is_decided_in_this_method": false}, "notes_on_the_results": {"notes": ["No hyperfine field is given, since in our tests at Eu and Gd its contact part was 3 to 8 times the whole measured field.", "The remaining notes are on the crystal's structure and ground state.", "The magnetic order is undecided, since the lowest states are too close to rank with confidence.", "Spin–orbit coupling takes the ground state's density of states at the Fermi level from 0.56 to 0.71 per eV per atom. So large a change may come from a sharp peak, and is then unreliable."]}, "run_times": {"this_property": ["r²SCAN single point with electric field gradients, 2 runs (22 atoms, spin-polarised): 57 s (6×6×6 k-mesh) and 81 s (432 k-points) on 16 vCPUs (AMD EPYC)."]}}